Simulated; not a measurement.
{"series": "Core levels after adsorption of the carboxylic acids, RCOOH, on bare α-Al₂O₃(0001)", "what_changes": "the group R", "about": "These values are gathered from the members' own records, and the series may have further members that aren't given here. A pair of members is compared in the methods that have both. The methods disagree on it if two put it in opposite orders, each by more than any stated margin, and it's otherwise too close to tell if one is within that margin. Signs are counted likewise. A percentage is null where the mean size is within the margin. Agreement between methods doesn't show that they're right.", "quantities": [{"quantity": "O 1s binding energy from the clean face's vacuum level, in eV", "methods_and_checks": ["Plane-wave PAW DFT in VASP 6.6.1, as the difference of total energies with and without a core hole, corrected on a surface for the hole's periodic images. Each functional takes the same structure, which r²SCAN+rVV10 in our DFT code relaxed, mostly from a learned potential's proposal. Each element's binding energies are tied to one measured line, so the functionals' agreement on their size shows little, and it's their changes between members that test them. The runs have a frozen core, and on our test molecules r²SCAN's 2p shifts of Al, Si, P and S were on average 6 to 7% larger than all-electron PySCF's, by up to 0.6 eV, and some metals' were off by as large a share or more. A small shift whose initial- and final-state parts nearly cancel can be off by a larger one. A member with unlike atoms of an element gives the sort that its note names. Unless the quantity names an element, that atom can be of another element from one member to the next, as the one that binds comes first. Outside metals each face has its own zero, its vacuum level, so a change of binding energy between faces includes that of their potentials, and spectra wouldn't show it as it stands. Members can differ in their site and coverage, and their own records have the known errors."], "members": [{"member": "HCOOH", "note": "1s of O in HCOOH, bonded to C, and to Al of the surface; its own record has a doubt. Its energy was slow to settle, probably as electrons drifted into a level that the hole pulls down, so every functional's value may include some or all of that transfer. Its values, but for PBEsol's, are from a second start, which stops sooner, with less transfer of electrons, and where a transfer is real the first may be the better.", "HSE06": 539.66, "PBEsol": 539.53}, {"member": "AcOH", "note": "1s of O in AcOH, bonded to C, and to Al of the surface; its own record has a doubt. Its energy was slow to settle, probably as electrons drifted into a level that the hole pulls down, so every functional's value may include some or all of that transfer.", "HSE06": 539.33}, {"member": "EtCOOH", "note": "1s of O in EtCOOH, bonded to C, and to Al of the surface; its own record has a doubt. Its energy was slow to settle, probably as electrons drifted into a level that the hole pulls down, so every functional's value may include some or all of that transfer. Its values, but for PBEsol's, are from a second start, which stops sooner, with less transfer of electrons, and where a transfer is real the first may be the better.", "HSE06": 539.42, "PBEsol": 539.37}, {"member": "CF3COOH", "note": "1s of O in CF3COOH, bonded to C, and to Al of the surface; its sort is unchecked against measurements", "r²SCAN": 536.56, "HSE06": 536.52, "PBEsol": 536.62}]}, {"quantity": "shift of the named atom's line from the free molecule's, in eV", "methods_and_checks": ["Plane-wave PAW DFT in VASP 6.6.1, as the difference of total energies with and without a core hole, corrected on a surface for the hole's periodic images. Each functional takes the same structure, which r²SCAN+rVV10 in our DFT code relaxed, mostly from a learned potential's proposal. Each element's binding energies are tied to one measured line, so the functionals' agreement on their size shows little, and it's their changes between members that test them. The runs have a frozen core, and on our test molecules r²SCAN's 2p shifts of Al, Si, P and S were on average 6 to 7% larger than all-electron PySCF's, by up to 0.6 eV, and some metals' were off by as large a share or more. A small shift whose initial- and final-state parts nearly cancel can be off by a larger one. A member with unlike atoms of an element gives the sort that its note names. Unless the quantity names an element, that atom can be of another element from one member to the next, as the one that binds comes first. Outside metals each face has its own zero, its vacuum level, so a change of binding energy between faces includes that of their potentials, and spectra wouldn't show it as it stands. Members can differ in their site and coverage, and their own records have the known errors."], "members": [{"member": "HCOOH", "note": "1s of O in HCOOH, bonded to C, and to Al of the surface; counted from free HCOOH's O bonded to C; its own record has a doubt. Its energy was slow to settle, probably as electrons drifted into a level that the hole pulls down, so every functional's value may include some or all of that transfer. Its values, but for PBEsol's, are from a second start, which stops sooner, with less transfer of electrons, and where a transfer is real the first may be the better.", "HSE06": 0.78, "PBEsol": 0.56}, {"member": "AcOH", "note": "1s of O in AcOH, bonded to C, and to Al of the surface; counted from free AcOH's O bonded to C; its own record has a doubt. Its energy was slow to settle, probably as electrons drifted into a level that the hole pulls down, so every functional's value may include some or all of that transfer.", "HSE06": 1.14, "PBEsol": 0.98}, {"member": "EtCOOH", "note": "1s of O in EtCOOH, bonded to C, and to Al of the surface; counted from free EtCOOH's O bonded to C; its own record has a doubt. Its energy was slow to settle, probably as electrons drifted into a level that the hole pulls down, so every functional's value may include some or all of that transfer. Its values, but for PBEsol's, are from a second start, which stops sooner, with less transfer of electrons, and where a transfer is real the first may be the better.", "HSE06": 1.36, "PBEsol": 1.24}, {"member": "CF3COOH", "note": "1s of F in CF3COOH, bonded to C, and to Al of the surface; counted from free CF3COOH's F bonded to C; its sort is unchecked against measurements", "r²SCAN": -1.29, "PBEsol": -1.32}]}, {"quantity": "shift from the substrate's own line, of a surface atom that the species has changed, in eV", "methods_and_checks": ["Plane-wave PAW DFT in VASP 6.6.1, as the difference of total energies with and without a core hole, corrected on a surface for the hole's periodic images. Each functional takes the same structure, which r²SCAN+rVV10 in our DFT code relaxed, mostly from a learned potential's proposal. Each element's binding energies are tied to one measured line, so the functionals' agreement on their size shows little, and it's their changes between members that test them. The runs have a frozen core, and on our test molecules r²SCAN's 2p shifts of Al, Si, P and S were on average 6 to 7% larger than all-electron PySCF's, by up to 0.6 eV, and some metals' were off by as large a share or more. A small shift whose initial- and final-state parts nearly cancel can be off by a larger one. A member with unlike atoms of an element gives the sort that its note names. Unless the quantity names an element, that atom can be of another element from one member to the next, as the one that binds comes first. Outside metals each face has its own zero, its vacuum level, so a change of binding energy between faces includes that of their potentials, and spectra wouldn't show it as it stands. Members can differ in their site and coverage, and their own records have the known errors."], "members": [{"member": "HCOOH", "note": "2p3/2 of surface Al bonded to 3 O, and to O of the species", "r²SCAN": -0.04, "HSE06": 0.02, "PBEsol": 0.08}, {"member": "AcOH", "note": "2p3/2 of surface Al bonded to 3 O, and to O of the species", "r²SCAN": -0.16, "HSE06": -0.09, "PBEsol": -0.03}, {"member": "EtCOOH", "note": "2p3/2 of surface Al bonded to 3 O, and to O of the species", "r²SCAN": -0.13, "HSE06": -0.07, "PBEsol": -0.01}, {"member": "CF3COOH", "note": "1s of surface O bonded to 2 Al, and to C of the species; its sort is unchecked against measurements", "r²SCAN": 1.55, "HSE06": 1.64, "PBEsol": 1.5}], "agreement": {"margin": 0.1, "all methods": {"on_each_member's_sign": {"agree": 1, "disagree": 0, "too_close_to_tell": 3}, "on_each_pair's_order": {"agree": 4, "disagree": 0, "too_close_to_tell": 2}}, "HSE06 against r²SCAN": {"on_each_member's_sign": {"agree": 1, "disagree": 0, "too_close_to_tell": 3}, "on_each_pair's_order": {"agree": 4, "disagree": 0, "too_close_to_tell": 2}, "mean_difference": 0.07, "mean_absolute_difference_as_percent_of_the_mean_size": 14.9, "mean_absolute_difference_in_changes_between_members_as_percent_of_their_mean_size": 1.9}, "PBEsol against r²SCAN": {"on_each_member's_sign": {"agree": 1, "disagree": 0, "too_close_to_tell": 3}, "on_each_pair's_order": {"agree": 4, "disagree": 0, "too_close_to_tell": 2}, "mean_difference": 0.08, "mean_absolute_difference_as_percent_of_the_mean_size": 22.3, "mean_absolute_difference_in_changes_between_members_as_percent_of_their_mean_size": 10.3}}}]}